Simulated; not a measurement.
{"formula": "IrGe", "space_group": "Pnma", "property": "vacancy", "of": {"defect": "Ge vacancy", "ends_as": "Ir on Ge's site beside a vacancy of Ir", "charge": 0}, "method": {"name": "r²SCAN supercell, relaxed in a fixed cell", "program": "dft", "known_error": "In 25 pure metals the vacancy's energy was 0.3 eV from the measured one on average and up to 1.1 eV off; no alloy or metallic compound was checked, and of magnetic compounds only two oxides, whose O vacancies were 0.3 and 0.9 eV too high."}, "notes": ["It is in a supercell of 64 atoms that repeats every 11.0 Å.", "In the compound the chemical potential of Ge is at most its element's, and wherever it is lower, the vacancy costs less by as much.", "The values leave out spin–orbit coupling."], "caution": "The crystal's structure or ground state is in some doubt; see the notes after the results.", "values": {"formation_energy_with_its_atom_put_in_its_element_eV": 2.99, "the_same_with_no_atom_moved_eV": 3.47, "element_as": "Ge (space group Fd-3m)", "change_of_net_moment_muB": 0.0}, "structure": {"cell": {"a": 5.569, "b": 3.577, "c": 6.278}, "sites": [["Ir", "4c", 0.0013, 0.25, 0.2094], ["Ge", "4c", 0.1935, 0.25, 0.5785]], "relaxed_in": "r²SCAN", "starting_structure": "a measured one from the Crystallography Open Database"}, "ground_state": {"method": "r²SCAN", "program": "dft", "energy_above_hull_meV_per_atom": 0, "magnetic_order": "none"}, "notes_on_the_results": {"notes": ["Relaxing moves the nearest atoms: 6 Ir by between 2.07 Å inwards and 0.02 Å outwards; 2 Ge by between 0.10 Å inwards and 0.03 Å outwards. One Ir atom moves into the empty site and leaves its own, so the defect is an antisite beside a vacancy of Ir. The distances that shorten by 0.4 Å or more, to under 3.6 Å, are 1 Ir–Ir from 3.58 to 2.49 Å, 1 Ir–Ir from 4.06 to 2.57 Å, 1 Ir–Ir from 4.57 to 2.62 Å, 1 Ir–Ir from 4.56 to 2.97 Å and 1 Ge–Ir from 4.39 to 3.02 Å.", "A learned potential (PET-OMat) gave DFT its first guess. It also pushed the atoms around this vacancy to look for other minima, and the lowest that it reached in that way led DFT to the form that counts. Such a search can miss a still lower one. Also relaxed: the same site from its first guess, 0.23 eV higher (its largest move is Ge's 0.11 Å).", "The remaining notes are on the crystal's structure and ground state.", "Learned potentials relaxed some other structures of this formula and put them higher, and DFT didn't calculate them, so one may still be lower."]}, "run_times": {"this_property": ["The learned potential PET-OMat, relaxations of a supercell with a vacancy (63 atoms, 1 defect position): 30 s on 16 vCPUs (AMD EPYC).", "r²SCAN relaxation in a fixed cell, 3 runs (16 k-points): from 70 s (63 atoms, 5 steps) to 1.7 min (63 atoms, 6 steps) on 16 vCPUs (AMD EPYC), summing to 4.3 min.", "r²SCAN single point, 7 runs: from 10 s (8 atoms, 1,152 k-points) to 6.6 min (63 atoms, 144 k-points) on 16 vCPUs, summing to 15 min.", "r²SCAN single point (8 atoms, 128 k-points): 8 s on 4 vCPUs (AMD EPYC).", "Together these used 5.2 vCPU-hours.", "Its runs, timed or not, include those on the perfect crystal, but not any shared ones behind its element's energy."]}}